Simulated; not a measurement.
{"formula": "BSeF", "space_group": "Pm", "property": "effective masses", "method": {"name": "r²SCAN+rVV10 without spin–orbit coupling or phonons, as the bare bands' conductivity masses, averaged over each edge's carriers at 300 K", "program": "The DFT code and BoltzTraP2 26.3.1", "known_error": "In our tests against HSE06 with spin–orbit coupling, r²SCAN's mean masses were 8% off for the electrons of 12 semiconductors and 13% off for the holes of nine, which were mostly too light."}, "notes": ["The layers lie in the ab plane.", "A carrier's mass is the harmonic mean over directions.", "The distance to the next band is the least at one k-point, among the states within 0.1 eV of the edge.", "Values are capped at 50 mₑ. A heavier mass is only rough, and the interpolation's noise can make it far too light.", "Coordinates of k are in the reciprocal axes of the conventional cell.", "The remaining notes are on the crystal's structure and ground state.", "The gap in r²SCAN+rVV10 is typically 20 to 30% too narrow, by our tests."], "caution": "The crystal's structure or ground state is in some doubt; see the notes after the results.", "structure": {"cell": {"a": 4.684, "b": 3.29, "c": 6.113, "beta": 103.75}, "sites": [["B", "1a", 0, 0, 0], ["B", "1b", 0.415, 0.5, 0.724], ["Se", "1a", 0.1279, 0, 0.695], ["Se", "1b", 0.7317, 0.5, 0.03], ["F", "1a", 0.2321, 0, 0.1806], ["F", "1b", 0.5364, 0.5, 0.5447]], "relaxed_in": "r²SCAN+rVV10", "starting_structure": "a calculated one from the Alexandria database"}, "values": {"electron_mass_mₑ": 0.45, "electron_masses_by_direction_mₑ": {"along b": 0.17, "at 15° from a": 1.8, "at 15° from the normal to the ab plane": 3.1}, "electron_mass_within_layers_mₑ": 0.32, "electron_density_of_states_mass_mₑ": 1.5, "effective_density_of_conduction_states_at_300_K_per_cm3": 4.4e+19, "conduction_bottom_at": "near k = (0.31, 0, 0.21)", "distance_to_the_next_conduction_band_eV": 0.4, "hole_mass_mₑ": 0.4, "hole_masses_by_direction_mₑ": {"along b": 0.15, "along a": 0.97, "normal to the ab plane": "over 50"}, "hole_mass_within_layers_mₑ": 0.27, "hole_density_of_states_mass_mₑ": 1.6, "effective_density_of_valence_states_at_300_K_per_cm3": 4.9e+19, "valence_top_at": "Γ", "distance_to_the_next_valence_band_eV": 0.8}, "ground_state": {"method": "r²SCAN+rVV10", "program": "dft", "energy_above_hull_meV_per_atom": 32, "magnetic_order": "none"}, "notes_on_the_results": {"notes": ["Holes, whose edge lies at Γ: 0.15 mₑ along b, 0.97 along a and 110 normal to the ab plane, with a harmonic mean of 0.40. Within the layers the mass runs from 0.15 mₑ along b to 0.97 along a, with a harmonic mean of 0.27. Their density-of-states mass, with all bands and valleys, is 1.56 mₑ. At the edge's own wavevector, the next band lies 0.90 eV lower. Among the states within 0.1 eV of the edge, that vertical distance falls to about 0.80 eV.", "The remaining notes are on the crystal's structure and ground state.", "The crystal's relaxation moved far from the starting structure."]}, "run_times": {"this_property": ["r²SCAN+rVV10 single point with band energies, 4 runs (6 atoms, 96 k-points): from 6 s (bands at 1 k-point) to 13 s (bands at 251 k-points) on 4 vCPUs (AMD EPYC), summing to 42 s.", "r²SCAN+rVV10 single point with band energies, 2 runs (6 atoms, 96 k-points, bands at 320 k-points): 6 to 7 s each on 16 vCPUs (AMD EPYC).", "BoltzTraP2, band interpolation and Boltzmann transport (6 atoms, 3 bands, 639 irreducible k-points): 8 s on 4 vCPUs (AMD EPYC).", "Together these used 6.8 vCPU-minutes."]}}